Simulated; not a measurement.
{"formula": "CuC5NH5Cl3", "space_group": "P-1", "property": "band gap", "method": {"name": "HSE06, without phonons or spin–orbit coupling", "program": "dft", "known_error": "In our tests on 44 magnetic insulators of 3d metals, HSE06 missed the measured gap, mostly an edge of absorption, by 0.7 eV on average, and was usually too wide."}, "notes": ["Excitations within a partly filled d shell can absorb light far below this gap.", "Coordinates of k are in the reciprocal axes of the conventional cell.", "The remaining notes are on the crystal's structure and ground state.", "r²SCAN binds monovalent Cu in halides too weakly against divalent Cu and the metal, by 0.3 to 0.5 eV for each Cu atom in our tests against measurement. So it makes the real CuCl, CuBr and CuI unstable, and halides with less Cu too stable.", "r²SCAN+rVV10 can choose the wrong magnetic order, or give one to a crystal that really has none."], "structure": {"cell": {"a": 3.804, "b": 9.935, "c": 10.592, "alpha": 114.39, "beta": 95.23, "gamma": 94.19}, "sites": [["N", "2i", 0.1382, 0.3123, 0.1811], ["H", "2i", 0.0453, 0.8666, 0.0082], ["H", "2i", 0.0369, 0.2547, 0.2343], ["H", "2i", 0.2108, 0.2559, 0.8549], ["H", "2i", 0.3313, 0.4932, 0.367], ["H", "2i", 0.4018, 0.3644, 0.7511], ["Cu", "2i", 0.3363, 0.9023, 0.589], ["C", "2i", 0.0997, 0.2442, 0.0413], ["C", "2i", 0.2432, 0.316, 0.9675], ["C", "2i", 0.3141, 0.4488, 0.2544], ["C", "2i", 0.4245, 0.46, 0.0387], ["C", "2i", 0.4596, 0.5257, 0.1852], ["Cl", "2i", 0.0965, 0.2898, 0.473], ["Cl", "2i", 0.2656, 0.8904, 0.3652], ["Cl", "2i", 0.4044, 0.9459, 0.815]], "relaxed_in": "r²SCAN+rVV10", "starting_structure": "a measured one from the Crystallography Open Database"}, "values": {"band_gap_eV": 2.71, "gap_type": "direct", "valence_top_at": "Γ", "conduction_bottom_at": "Γ", "least_direct_gap_eV": 2.71, "sizes_of_the_largest_moments_within_atomic_spheres_μB": {"Cu": 0.65}}, "ground_state": {"method": "r²SCAN+rVV10", "program": "dft", "energy_above_hull_meV_per_atom": 156, "band_gap_eV": 1.32, "magnetic_order": "antiferromagnetic"}, "notes_on_the_results": {"notes": ["The valence bands are as high at the zone-boundary point k = (0, 0.5, −0.5), to within 0.01 eV.", "The conduction bands are as low at the zone-boundary point k = (0, 0, 0.5), to within 0.01 eV."]}, "run_times": {"this_property": ["HSE06 single point with band energies (30 atoms, 20 k-points, bands at 5 k-points, spin-polarised): 61 s on 16 vCPUs (AMD EPYC)."]}}